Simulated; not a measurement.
{"formula": "Ir2Si", "space_group": "Pnma", "property": "Raman spectrum", "method": {"name": "harmonic modes at Γ, from force constants by perturbation theory in r²SCAN", "program": "The DFT code, with our own scripts for the modes and their symmetries", "known_error": "In our tests on 8 metals, half of 23 measured Raman lines were met within 2.1%, but three were 13 to 15% off."}, "notes": ["Only a few kinds of bond are examined in naming a mode's motion, so it may also stretch others.", "The lines' areas aren't calculated.", "The k-points can move a metal's low modes far: in our tests a denser mesh raised one by half in one metal, and made a large imaginary one real in another.", "The values leave out spin–orbit coupling.", "The remaining notes are on the crystal's structure and ground state.", "A real form can lie above another if it is made at high pressure or temperature. DFT can also misrank two forms, as r²SCAN puts rutile above anatase, and hcp Co above bcc."], "caution": "Some of these results are doubtful; see the notes after them.", "structure": {"cell": {"a": 5.281, "b": 3.985, "c": 7.669}, "sites": [["Ir", "4c", 0.0232, 0.25, 0.2], ["Ir", "4c", 0.1603, 0.25, 0.574], ["Si", "4c", 0.2063, 0.25, 0.8989]], "relaxed_in": "r²SCAN", "starting_structure": "a calculated one from the Materials Project"}, "values": {"lines_allowed_by_symmetry": 18, "strongest_line_cm-1": null, "strongest_line_percent_of_area": null, "strongest_line_efficiency_1e-9_per_cm_per_sr": null, "total_efficiency_1e-9_per_cm_per_sr": null, "lines": [{"frequency_cm-1": 99, "symmetry": "Ag", "kinetic_energy_and_motion": "Ir 97%"}, {"frequency_cm-1": 105, "symmetry": "B1g", "kinetic_energy_and_motion": "Ir 99%"}, {"frequency_cm-1": 113, "symmetry": "B3g", "kinetic_energy_and_motion": "Ir 97%"}, {"frequency_cm-1": 113, "symmetry": "Ag", "kinetic_energy_and_motion": "Ir 99%"}, {"frequency_cm-1": 116, "symmetry": "B2g", "kinetic_energy_and_motion": "Ir 99%"}, {"frequency_cm-1": 127, "symmetry": "B2g", "kinetic_energy_and_motion": "Ir 97%"}, {"frequency_cm-1": 142, "symmetry": "B2g", "kinetic_energy_and_motion": "Ir 93%"}, {"frequency_cm-1": 153, "symmetry": "Ag", "kinetic_energy_and_motion": "Ir 94%"}, {"frequency_cm-1": 157, "symmetry": "B3g", "kinetic_energy_and_motion": "Ir 95%"}, {"frequency_cm-1": 162, "symmetry": "Ag", "kinetic_energy_and_motion": "Ir 87%"}, {"frequency_cm-1": 163, "symmetry": "B1g", "kinetic_energy_and_motion": "Ir 91%"}, {"frequency_cm-1": 194, "symmetry": "B2g", "kinetic_energy_and_motion": "Ir 97%"}, {"frequency_cm-1": 280, "symmetry": "Ag", "kinetic_energy_and_motion": "Si 82%, Ir 18%; stretches Ir–Si"}, {"frequency_cm-1": 310, "symmetry": "B2g", "kinetic_energy_and_motion": "Si 89%; stretches Ir–Si"}, {"frequency_cm-1": 346, "symmetry": "B1g", "kinetic_energy_and_motion": "Si 90%; stretches Ir–Si"}, {"frequency_cm-1": 352, "symmetry": "Ag", "kinetic_energy_and_motion": "Si 95%; stretches Ir–Si"}, {"frequency_cm-1": 355, "symmetry": "B3g", "kinetic_energy_and_motion": "Si 92%; stretches Ir–Si"}, {"frequency_cm-1": 371, "symmetry": "B2g", "kinetic_energy_and_motion": "Si 97%; stretches Ir–Si"}], "optical_modes_by_where_symmetry_allows_them": {"Raman": "6Ag + 3B1g + 6B2g + 3B3g", "infrared": "5B1u + 2B2u + 5B3u", "neither Raman nor infrared": "3Au"}}, "ground_state": {"method": "r²SCAN", "program": "dft", "energy_above_hull_meV_per_atom": 75, "magnetic_order": "none"}, "notes_on_the_results": {"notes": ["In r²SCAN the crystal has no gap, so any laser would be in resonance.", "A separate calculation of its harmonic spectrum, by frozen waves, found no imaginary mode at its own wavevectors.", "The remaining notes are on the crystal's structure and ground state.", "Another structure of this formula, one from Alexandria in space group Fm-3m, lies 43 meV per atom below the crystal."]}, "run_times": {"this_property": ["r²SCAN DFPT Γ-point phonons with their ground state (12 atoms, 560 k-points): 19 min on 16 vCPUs (AMD EPYC)."]}}